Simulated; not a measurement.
{"material": "amorphous Al₅₄Hf₃₆La₁₀ oxide", "family": "amorphous high-κ oxides", "design": {"base": "Al", "second": "La", "second_percent": 10, "third": "Hf", "third_percent": 36, "fourth": null, "fourth_percent": 0, "nitrogen": 0}, "nominal_atomic_percent": {"Al": 20.15, "Hf": 13.43, "La": 3.73, "O": 62.69}, "method": "One cell of this glass, which learned potentials quenched from the melt and DFT then relaxed. One cell's values scatter about the glass's. Springs kept the hot anions from pairing. So fast a quench leaves more disorder than a real glass has, and the composition may really crystallise or unmix. VASP then calculated the cells in r²SCAN+rVV10 at one k-point, without spin. A cell counts as relaxed if no force is over 0.15 eV/Å. A learned potential proposes how the ions follow a strain or a field, and directions in which it slides are pinned. That can leave one cell's modulus a fifth too high. The moduli are Voigt's averages, an upper bound. Neighbours are counted within 1.32 times the cation's usual distance to its three nearest anions, and their means are over the cations. The mean bond length averages each kind of bond's median. The formation energy is from the elements' crystals and molecules, whose runs had their own cutoff and k-meshes, with no correction. The electrons' responses are plain r²SCAN's. The spectrum is of independent electrons on a finer mesh, with the empty bands raised by HSE06's shift. Tauc's line is fitted where α is 30,000 to 200,000 per cm, and no gap is given where it ends well below the cells' lowest transitions. The index is at 633 nm, from ε∞ in a finite field, with that spectrum's dispersion.", "check_against_measurements": {"summary": "Against measurements on dense films and bulk glasses of oxides and oxynitrides, this method's mean error, and its root-mean-square error in a change, were: density 1% low and 5% (45 cases); Young's modulus 18% low and 21% (29 cases); index 1% high and 3% (34 cases); dielectric constant κ 3% low and 37% (76 cases); Tauc gap 13% low and 23% (31 cases, and 1 with no value). Over amorphous materials of all sorts, they were 1% high and 2% for 50 bond lengths, and 1% high and 13% for 53 coordination numbers. No formation energy or thermal conductivity was compared.", "properties": {"density": {"bar": "met", "least_change_taken_as_resolved": "12%"}, "Young's modulus": {"bar": "missed, with an error in a change of 21% (23% among films), against a bar of 11% and 64% for predicting no change", "least_change_taken_as_resolved": "26%"}, "refractive index": {"bar": "missed, with an error in a change of 4.1% among films, against a bar of 3.5% and 19% for predicting no change", "least_change_taken_as_resolved": "7%"}, "dielectric constant κ": {"bar": "missed, with an error in a change of 37% (45% among films), against a bar of 15% and 90% for predicting no change", "least_change_taken_as_resolved": "57%"}, "Tauc gap": {"bar": "missed, with an error in a change of 23%, against a bar of 9% and 39% for predicting no change", "least_change_taken_as_resolved": "26%"}, "mean bond length": {"bar": "missed, with an error in a change of 2.7% among films, against a bar of 2% and 22% for predicting no change", "least_change_taken_as_resolved": "4%"}, "mean coordination number": {"bar": "missed, with an error in a change of 13% (15% among films), against a bar of 10% and 69% for predicting no change", "least_change_taken_as_resolved": "17%"}}}, "atoms_in_the_cell": {"Al": 20, "Hf": 13, "La": 4, "O": 62}, "density_g_per_cm3": 6.312, "youngs_modulus_gpa": 161.894, "mean_coordination": 5.541, "mean_bond_length_angstrom": 2.036, "formation_energy_ev_per_atom": -3.494, "static_dielectric_constant": 14.377, "refractive_index": 1.907, "tauc_gap_ev": 5.808, "bulk_modulus_gpa": 142.405, "shear_modulus_gpa": 61.767, "electronic_dielectric_constant": 3.554, "hse06_gap_between_levels_at_gamma_ev": 5.566, "failures": [], "structure_from_the_learned_potential": {"cubic_cell_side_angstrom": 10.527, "positions_angstrom": {"Al": [[7.037, 8.974, 9.846], [7.151, 8.55, 3.969], [0.525, 5.21, 2.506], [9.534, 6.349, 4.967], [7.023, 5.357, 4.176], [5.791, 2.147, 5.965], [0.732, 10.335, 1.219], [7.536, 10.404, 6.307], [2.185, 6.175, 8.15], [4.708, 9.813, 2.402], [1.207, 2.892, 0.251], [0.725, 2.274, 2.882], [1.811, 6.68, 5.16], [5.4, 0.207, 8.23], [3.407, 4.103, 1.252], [0.721, 7.423, 0.164], [4.774, 6.594, 8.614], [8.502, 6.774, 0.592], [3.659, 1.88, 3.69], [2.252, 8.025, 2.518]], "Hf": [[8.662, 2.847, 4.628], [8.513, 3.945, 1.435], [6.961, 7.231, 6.683], [8.08, 0.495, 2.136], [3.482, 3.076, 8.736], [5.413, 6.71, 1.578], [4.794, 4.689, 6.055], [1.602, 0.717, 7.615], [6.502, 4.249, 9.306], [10.466, 9.782, 4.52], [3.434, 9.18, 10.029], [1.551, 3.671, 5.677], [5.357, 1.662, 0.706]], "La": [[10.167, 8.343, 7.768], [9.729, 4.689, 8.289], [3.818, 9.138, 5.761], [8.764, 1.322, 9.36]], "O": [[5.288, 3.183, 7.469], [5.356, 9.267, 9.314], [1.446, 9.107, 0.108], [5.503, 6.105, 10.143], [4.453, 2.8, 4.97], [1.653, 3.927, 1.893], [4.817, 3.578, 10.365], [4.084, 2.582, 2.066], [5.723, 8.384, 2.992], [9.622, 0.277, 0.883], [9.994, 3.289, 0.058], [8.471, 9.507, 3.356], [5.037, 7.694, 7.238], [2.446, 4.085, 10.189], [3.247, 7.304, 9.291], [7.17, 2.781, 0.294], [2.542, 2.434, 6.93], [9.035, 6.409, 6.735], [4.062, 0.067, 0.877], [2.771, 7.715, 4.136], [1.297, 6.76, 1.72], [0.107, 7.775, 4.961], [3.993, 5.511, 2.024], [6.832, 5.391, 2.384], [1.975, 2.359, 4.099], [7.718, 8.186, 8.348], [1.966, 7.336, 6.807], [2.99, 9.983, 8.186], [4.667, 1.398, 9.279], [5.732, 6.178, 5.119], [8.703, 4.854, 4.454], [0.774, 6.486, 9.208], [3.836, 0.094, 3.74], [3.754, 5.174, 7.973], [1.319, 1.47, 1.412], [7.107, 7.835, 0.702], [3.743, 8.281, 1.533], [6.289, 5.593, 7.719], [7.916, 7.084, 4.517], [6.598, 9.068, 5.581], [10.453, 0.043, 8.361], [7.207, 0.057, 0.162], [7.162, 0.246, 7.99], [9.479, 5.789, 1.748], [10.182, 3.02, 5.977], [9.152, 9.798, 6.066], [7.955, 3.286, 8.296], [10.049, 3.579, 2.863], [1.746, 1.921, 9.306], [9.992, 1.142, 3.675], [1.077, 9.419, 2.707], [1.262, 4.776, 7.361], [6.058, 0.526, 2.365], [7.388, 1.411, 5.482], [5.034, 0.572, 6.554], [9.603, 7.903, 10.418], [2.965, 5.166, 5.346], [7.873, 2.443, 2.729], [1.405, 10.27, 5.816], [8.073, 5.26, 10.227], [6.681, 3.784, 5.188], [0.665, 5.479, 4.347]]}}, "structure_relaxed_by_dft": {"cubic_cell_side_angstrom": 10.506, "positions_angstrom": {"Al": [[7.027, 8.968, 9.821], [7.141, 8.532, 3.959], [0.522, 5.196, 2.5], [9.52, 6.33, 4.943], [7.015, 5.338, 4.165], [5.797, 2.153, 5.959], [0.728, 10.309, 1.202], [7.529, 10.375, 6.302], [2.183, 6.141, 8.163], [4.699, 9.79, 2.4], [1.195, 2.904, 0.24], [0.732, 2.287, 2.857], [1.813, 6.661, 5.147], [5.403, 0.225, 8.221], [3.408, 4.093, 1.239], [0.708, 7.408, 0.172], [4.778, 6.585, 8.597], [8.477, 6.773, 0.586], [3.652, 1.877, 3.691], [2.259, 8.004, 2.517]], "Hf": [[8.655, 2.834, 4.629], [8.467, 3.957, 1.446], [6.964, 7.221, 6.666], [8.059, 0.504, 2.137], [3.452, 3.089, 8.703], [5.393, 6.695, 1.582], [4.801, 4.69, 6.049], [1.584, 0.728, 7.582], [6.467, 4.23, 9.288], [10.436, 9.761, 4.489], [3.429, 9.164, 9.993], [1.564, 3.658, 5.675], [5.334, 1.66, 0.708]], "La": [[10.187, 8.327, 7.736], [9.704, 4.674, 8.284], [3.8, 9.135, 5.766], [8.75, 1.341, 9.359]], "O": [[5.29, 3.179, 7.475], [5.348, 9.253, 9.282], [1.44, 9.087, 0.089], [5.482, 6.077, 10.132], [4.454, 2.804, 4.96], [1.645, 3.903, 1.89], [4.775, 3.569, 10.363], [4.065, 2.571, 2.072], [5.713, 8.366, 2.987], [9.595, 0.262, 0.887], [9.961, 3.295, 0.045], [8.462, 9.487, 3.346], [5.027, 7.673, 7.214], [2.43, 4.109, 10.167], [3.243, 7.278, 9.277], [7.138, 2.785, 0.29], [2.575, 2.4, 6.893], [9.034, 6.391, 6.713], [4.052, 0.055, 0.875], [2.782, 7.697, 4.131], [1.301, 6.74, 1.721], [0.12, 7.75, 4.923], [3.981, 5.492, 2.042], [6.833, 5.363, 2.367], [1.968, 2.354, 4.095], [7.71, 8.176, 8.322], [1.935, 7.289, 6.806], [2.954, 9.961, 8.164], [4.638, 1.402, 9.26], [5.725, 6.165, 5.091], [8.691, 4.835, 4.435], [0.763, 6.477, 9.195], [3.823, 0.093, 3.735], [3.763, 5.163, 7.957], [1.308, 1.465, 1.386], [7.074, 7.822, 0.694], [3.743, 8.253, 1.523], [6.281, 5.592, 7.706], [7.905, 7.065, 4.499], [6.586, 9.048, 5.568], [10.407, 0.065, 8.324], [7.172, 0.074, 0.165], [7.163, 0.249, 7.982], [9.462, 5.795, 1.743], [10.177, 3.004, 5.984], [9.13, 9.743, 6.039], [7.935, 3.279, 8.278], [10.019, 3.575, 2.848], [1.718, 1.952, 9.263], [9.97, 1.153, 3.668], [1.076, 9.392, 2.689], [1.304, 4.698, 7.414], [6.044, 0.522, 2.372], [7.383, 1.398, 5.463], [5.038, 0.58, 6.544], [9.574, 7.909, 10.399], [2.961, 5.159, 5.349], [7.84, 2.45, 2.732], [1.386, 10.232, 5.805], [8.045, 5.262, 10.206], [6.682, 3.776, 5.209], [0.672, 5.445, 4.349]]}}, "run_times": ["melt and quench on the learned potential PET-MAD-S 1.6 (with VASP's single points, to correct its pressure), 6 runs (99 to 102 atoms): 3,880 to 7,991 s each on 4 vCPUs (AMD EPYC, Intel Xeon).", "r²SCAN+rVV10 relaxation in VASP, 6 runs (99 to 102 atoms): 195 to 885 s each on 16 vCPUs (AMD EPYC, Intel Xeon).", "r²SCAN response to a field in VASP, 4 runs (99 to 102 atoms): 1,608 to 2,166 s each on 16 vCPUs (AMD EPYC).", "r²SCAN+rVV10 force constants in VASP, 4 runs (99 to 102 atoms): 520 to 1,776 s each on 16 vCPUs (AMD EPYC, Intel Xeon).", "r²SCAN+rVV10 elastic constants in VASP, 6 runs (99 to 102 atoms): 818 to 2,693 s each on 16 vCPUs (AMD EPYC, Intel Xeon).", "HSE06 levels in VASP, 4 runs (99 to 102 atoms): 243 to 293 s each on 16 vCPUs (AMD EPYC).", "r²SCAN optical spectrum in VASP, 4 runs (99 to 102 atoms): 643 to 795 s each on 16 vCPUs (AMD EPYC)."]}